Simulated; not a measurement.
{"formula": "CdGeAs2", "space_group": "I-42d", "property": "the electronic and static permittivities, Born charges and optical vibrations at Γ", "method": {"name": "the dielectric response, starting from the crystal as relaxed in PBE0", "program": "our DFT code", "as_run": ["Our DFT code calculated the response to a field and the vibrations at Γ by perturbation theory in PBE0, for the relaxed crystal. The force constants come from a coarser k-mesh than usual, and are corrected by the change that r²SCAN shows between the two."], "in_general": "Perturbation theory gives the electronic permittivity and, except in most magnets, the Born charges. Where it can't take the ground state's functional, another stands in. Harmonic vibrations give the ions' part. Against measurements, r²SCAN's electronic permittivity was typically 5% off (HSE06's 2%), at worst 31% high or 66% low, and the top frequency 3%. Across 120 crystals, r²SCAN's static permittivity was typically 4% off below 20, and 21% above. Our DFT code gives the electrons' response and force constants. A repeat uses VASP. Our own scripts take slopes where runs give only forces or Berry phases, impose symmetry and sum rules, find the modes, and apply Gonze and Lee's formulas."}, "notes": ["Our DFT code calculated the response to a field and the vibrations at Γ by perturbation theory in PBE0, for the relaxed crystal. The force constants come from a coarser k-mesh than usual, and are corrected by the change that r²SCAN shows between the two."], "caution": "Some of these results are doubtful; see the notes after them.", "structure": {"cell": {"a": 5.978, "c": 11.306}, "sites": [["Cd", "4a", 0, 0, 0], ["Ge", "4b", 0, 0, 0.5], ["As", "8d", 0.2795, 0.25, 0.125]], "relaxed_in": "PBE0", "starting_structure": "a calculated one from the Materials Project"}, "values": {"electronic_permittivity": null, "static_permittivity": null, "refractive_index": null, "birefringence": null, "lowest_optical_vibration_at_Γ_in_cm⁻¹": null, "highest_vibration_at_Γ_without_the_longitudinal_shift_in_cm⁻¹": null, "highest_vibration_at_Γ_with_the_longitudinal_shift_in_cm⁻¹": null}, "notes_on_the_results": {"notes": ["This tool's values are printed only as calculated, and are too unsure to count as results. The response to a field didn't converge with the k-points of our usual mesh, and no finer one was run.", "Electronic permittivity ε∞, with the ions held: 11.01 in the plane of a and b and 11.66 along c, with a mean of 11.22. Well below the gap and above the vibrations, the mean gives a refractive index of 3.350, and the birefringence is 0.098, with the higher index for a field along c.", "Born charges in e, as means over directions: Cd +2.23 (principal values +1.94, +2.38 and +2.38), Ge +1.94, As −2.09.", "Static permittivity, with the ions free and the cell held: 13.4 in the plane of a and b and 13.6 along c, with a mean of 13.5. Of the 2.25 that the ions add to the mean, 0.59 comes from the vibration at 273 cm⁻¹ (kinetic energy 53% Ge and 46% As), 0.44 from that at 157 cm⁻¹ (46% Cd, 30% Ge and 24% As) and 0.40 from that at 202 cm⁻¹ (75% As and 22% Cd). The lowest vibration that adds 0.1 or more is at 97 cm⁻¹ (38% As, 37% Ge and 25% Cd), and adds 0.15. The polar vibrations' mean frequency, weighted by what each adds and taken over inverse squares, is 185 cm⁻¹. That leaves out those under 97 cm⁻¹, which together add only 0.10.", "Optical vibrations at Γ, without the longitudinal shift, in cm⁻¹: 50* (×2), 75, 77*, 97* (×2), 157* (×2), 185, 192, 194, 196* (×2), 202*, 210, 256, 257* (×2), 272*, 273* (×2). Those marked * are infrared-active. The lowest one's kinetic energy is 63% Cd and 32% As, and the highest one's 53% Ge and 46% As. With the field that a long polar wave brings, the highest frequency in any direction is 285 cm⁻¹."], "on_the_method": {"caveats": ["This tool's values are printed only as calculated, and are too unsure to count as results."]}}, "run_times": {"this_calculation": ["Our DFT code, PBE0 DFPT Γ-point phonons with their ground state (8 atoms, 32 k-points): 5.8 min on 16 vCPUs (AMD EPYC).", "Our DFT code, r²SCAN DFPT Γ-point phonons with their ground state (8 atoms, 32 k-points): 1.9 min on 4 vCPUs (AMD EPYC).", "Our DFT code, r²SCAN DFPT Γ-point phonons with their ground state (8 atoms, 200 k-points): 3.5 min on 16 vCPUs (AMD EPYC).", "Our DFT code, PBE0 single point (8 atoms, 36 k-points): 32 s on 16 vCPUs (AMD EPYC).", "Our DFT code, PBE0 DFPT permittivity and Born charges with their ground state (8 atoms, 36 k-points): 6.2 min on 16 vCPUs (AMD EPYC).", "Together these used 4.4 vCPU-hours."]}}